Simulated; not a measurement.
{"formula": "Li2CeTmSe4", "space_group": "P2/m", "property": "refractive index and optical absorption", "method": {"name": "r²SCAN by independent particles, moved to HSE06's gap, without excitons, local fields, phonons or spin–orbit coupling", "program": "our DFT code", "known_error": "We have no test on magnets or with 4f electrons held in the core, and in our tests on 54 other crystals with direct gaps over 1.2 eV, it missed the refractive index measured below the gap by 3% on average."}, "notes": ["Spin–orbit coupling, which is left out, splits a partly filled f shell, and may change the gap and this spectrum markedly.", "The onsets share the error of HSE06's gap. We have no test on such magnets, and in our tests on 44 magnetic insulators of 3d metals HSE06 missed the measured gap by 0.7 eV on average.", "Coordinates of k are in the reciprocal axes of the conventional cell.", "The remaining notes are on the crystal's structure and ground state.", "Tm is calculated as trivalent, with its 4f electrons held in the core, so their moment and levels are left out. Its PAW file is pslibrary's, regenerated with an added f projector that was set by agreement with VASP.", "r²SCAN leaves the 4f electron of trivalent Ce at the Fermi level, which can make an insulator a metal. A partly filled 4f shell has several states in r²SCAN, and a calculation can end in one that is up to 0.1 eV per atom above the lowest. Tm's empty 4f level may really lie below the conduction band, and narrow the gap.", "Beside the open 4f shell of trivalent Ce, Eu or Yb, the gap in r²SCAN usually opens at the 4f levels, and was 4 to 8 times too narrow in our tests on five oxides.", "r²SCAN can choose the wrong magnetic order, or give one to a crystal that really has none."], "caution": "Some of these results are doubtful; see the notes after them.", "structure": {"cell": {"a": 6.918, "b": 4.118, "c": 7.16, "beta": 110.17}, "sites": [["Li", "1a", 0, 0, 0], ["Li", "1f", 0, 0.5, 0.5], ["Ce", "1e", 0.5, 0.5, 0], ["Tm", "1g", 0.5, 0, 0.5], ["Se", "2m", 0.2442, 0, 0.7348], ["Se", "2n", 0.2501, 0.5, 0.2613]], "relaxed_in": "r²SCAN", "starting_structure": "a calculated one from the Alexandria database"}, "values": {"refractive_index_at_long_wavelengths": 2.28, "electronic_permittivity": 5.21, "refractive_index_at_589_nm": 2.38, "refractive_index_at_589_nm_by_polarisation": {"perpendicular to the bc plane": 2.3, "along b": 2.41, "along c": 2.42}, "birefringence_at_long_wavelengths": 0.096, "birefringence_at_589_nm": 0.118, "abbe_number": null, "onset_of_direct_absorption_at_1_per_μm_eV": 2.65, "onset_above_band_gap_eV": 0.25, "onset_of_direct_absorption_at_10_per_μm_eV": 4.69, "direct_absorption_at_589_nm_per_μm": 0, "efficiency_of_an_ideal_solar_cell_0.5_μm_thick_by_direct_absorption_percent": 7.5}, "ground_state": {"method": "r²SCAN", "program": "our DFT code", "energy_above_hull_meV_per_atom": 10, "magnetic_order_without_the_4f_moments_of_Tm": "ferromagnetic", "kind_of_order_is_decided_in_this_method": false}, "notes_on_the_results": {"notes": ["Every transition is moved up by 1.74 eV, which makes the least direct gap 2.41 eV, as in HSE06. That is also its band gap, to within 0.02 eV.", "The transition across r²SCAN's least direct gap, at the zone-boundary point k = (0.5, 0.5, −0.5), is weak: its Kane energy 2|p|²/m is 0.03 eV, as a mean over polarisations. The first transition at that point whose mean Kane energy is 1 eV or more lies 2.40 eV higher.", "Some polarisation reaches 1 per μm at 2.54 eV, but from 4.06 to 4.29 eV none does, and only at 4.45 eV do they all. The first polarisation lies along b and the last along b, 0° apart. In between, the strongest absorption falls back to 0.53 per μm, at 3.46 eV.", "Up to 9 eV, the mean ε₂, smoothed by 0.1 eV, has peaks of 0.25 at 2.8 eV, 8.6 at 5.6 eV and 11 at 8.1 eV.", "The mean index rises by 0.0935 from 656 to 486 nm, for an Abbe number of 14.7, which doesn't count, since the crystal absorbs at or near those wavelengths.", "Sunlight (AM1.5G) offers 7.5 mA/cm² above the band gap of 2.40 eV, of which a film 500 nm thick on a mirror, with no reflection at its front, absorbs 3.9. With only the radiative loss of a perfect absorber with that gap, a film's efficiency would be 7.5%. That is as uncertain as the absorption near the edge.", "The shift exceeds the gap that it corrects, so the strength of the absorption near the edge is uncertain. Where that absorption is strong, the index is uncertain too, even at long wavelengths. In a magnet one shift for all transitions is crude, and those within an ion's own shell, which colour many such crystals, are missing. The 4f electrons of Tm are held in the core, so every transition from or to them is missing, and the real crystal can absorb light below these onsets. r²SCAN misplaces the f levels of Ce, so the transitions from or to them are unreliable.", "A weaker band lies below the main absorption, and the onset at 1 per μm may be either's.", "The remaining notes are on the crystal's structure and ground state.", "The magnetic order is undecided, since the lowest states are too close to rank with confidence.", "The magnetic order is in doubt, since the runs that ranked the orders may have filled the orbitals differently."]}, "run_times": {"this_property": ["Our DFT code, HSE06 single point with band energies (8 atoms, 45 k-points, bands at 7 k-points, spin-polarised): 4.2 min on 16 vCPUs (Intel Xeon).", "Our DFT code, r²SCAN single point with independent-particle optics, 2 runs (8 atoms, 224 k-points, spin-polarised): 46 s (1 k-point for the optics, 30 empty bands) and 4.7 min (53 empty bands, k·p interpolation between the k-points) on 16 vCPUs (Intel Xeon).", "Together these used 2.6 vCPU-hours."]}}